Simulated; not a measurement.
{"formula": "La2Ag2O2SeS", "space_group": "P4mm", "property": "refractive index and optical absorption", "method": {"name": "r²SCAN by independent particles, moved to HSE06's gap, without excitons, local fields, phonons or spin–orbit coupling", "program": "dft", "known_error": "In our tests on 54 crystals with direct gaps over 1.2 eV, it missed the refractive index measured below the gap by 3% on average, while Abbe numbers were about a quarter too high, and absorption near the edge was often only half the measured."}, "notes": ["r²SCAN misplaces the f levels of La, so the transitions from or to them are unreliable.", "The onsets share the error of HSE06's gap. In our tests on 80 compounds of Cu or Ag, HSE06 missed the measured gap by 0.35 eV on average, and was usually too narrow.", "The remaining notes are on the crystal's structure and ground state.", "r²SCAN puts Cu's and Ag's filled d levels too high, so such a compound's gap is typically 0.6 to 1.1 eV too narrow, and can close."], "caution": "Some of these results are doubtful; see the notes after them.", "values": {"refractive_index_at_long_wavelengths": 2.51, "electronic_permittivity": 6.3, "refractive_index_at_589_nm": 2.71, "refractive_index_at_589_nm_by_polarisation": {"across c": 2.71, "along c": 2.7}, "birefringence_at_long_wavelengths": 0.015, "birefringence_at_589_nm": 0.014, "abbe_number": null, "onset_of_direct_absorption_at_1_per_μm_eV": 2.29, "onset_above_band_gap_eV": 0.05, "onset_of_direct_absorption_at_10_per_μm_eV": 3.49, "direct_absorption_at_589_nm_per_μm": 0, "efficiency_of_an_ideal_solar_cell_0.5_μm_thick_by_direct_absorption_percent": 15.7}, "structure": {"cell": {"a": 4.099, "c": 9.262}, "sites": [["Ag", "2c", 0.5, 0, 0], ["La", "1a", 0, 0, 0.3545], ["La", "1b", 0.5, 0.5, 0.6179], ["O", "2c", 0.5, 0, 0.4868], ["Se", "1a", 0, 0, 0.7983], ["S", "1b", 0.5, 0.5, 0.1865]], "relaxed_in": "r²SCAN", "starting_structure": "a calculated one from the Open Quantum Materials Database"}, "ground_state": {"method": "r²SCAN", "program": "dft", "energy_above_hull_meV_per_atom": 1, "magnetic_order": "none"}, "notes_on_the_results": {"notes": ["Every transition is moved up by 0.54 eV, which makes the least direct gap 2.24 eV, as in HSE06. That is also its band gap.", "The transition across r²SCAN's least direct gap, at Γ, is allowed: its Kane energy 2|p|²/m is 2.22 eV, as a mean over polarisations (3.3 across c and 0.00 along c). That is summed over the 2 transitions within about 0.03 eV of the lowest.", "Some polarisation reaches 1 per μm at 2.26 eV, and at 2.87 eV all of them do, a spread of 0.61 eV. By axis, it is first reached at 2.26 eV across c and 2.87 eV along c.", "Up to 9 eV, the mean ε₂, smoothed, has peaks of 8.2 at 5.1 eV, 7.0 at 6.6 eV and 8.6 at 7.7 eV.", "The mean index rises by 0.1652 from 656 to 486 nm, for an Abbe number of 10.3, which doesn't count, since the crystal absorbs at or near those wavelengths.", "Sunlight (AM1.5G) offers 9.9 mA/cm² above the band gap of 2.24 eV, of which a film 500 nm thick on a mirror, with no reflection at its front, absorbs 8.8. With only the radiative loss of a perfect absorber with that gap, a film's efficiency would be 15.7%.", "Spin–orbit coupling, which is left out, narrows the band gap by 0.06 eV, and may move the onsets by as much."]}, "run_times": {"this_property": ["HSE06 single point (8 atoms, 64 k-points): 18 s on 16 vCPUs (AMD EPYC).", "r²SCAN single point with independent-particle optics, 2 runs (8 atoms, 100 k-points): 15 s (1 k-point for the optics, 38 empty bands) and 2.6 min (55 empty bands) on 4 vCPUs (AMD EPYC).", "Together these used 16 vCPU-minutes."]}}